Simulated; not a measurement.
{"subject": "Diffusion of one Y adatom on Ru(0001), with a full layer of H in fcc hollows", "series": ["Adatoms on Ru(0001), with a full layer of H in fcc hollows, in which the adatom changes"], "substrate": "The cell has Ru₆₄H₁₆ and one adatom, in 10.79 × 10.79 Å at 120°, and is 22.9 Å high. The slab was cut from the bulk crystal, with 4 atomic layers. The lowest 2 are held at the bulk's places. Its lattice constants are r²SCAN+rVV10's. The clean slab was relaxed in each semilocal method, also from one random shake, which found nothing lower by over 0.02 eV.", "method": {"r²SCAN+rVV10": "Plane-wave PAW in the DFT code, with a cutoff of 510 eV (the middle of a smooth one), 3 × 3 k-points centred on Γ, Gaussian smearing of 0.15 eV extrapolated to zero, and a dipole correction. Sites and saddles were run without spin, unless a test of each found a lower magnetic state. Each site and saddle is converged to 0.03 eV/Å on DFT's own forces, and each saddle's DFT curvature along its path is negative or nearly zero, unless a doubt says otherwise. Forces had an SCF tolerance of 1e-6 eV an atom, which is looser than the default. Each energy had the default, and the program's search for lower electronic states.", "rev-vdW-DF2": "Converged in the same way in the same cell, with a cutoff of 510 eV. Its points began at r²SCAN+rVV10's, and it had no search of its own for other sites or paths.", "RPBE": "Converged in the same way in the same cell, with a cutoff of 510 eV. Its points began at r²SCAN+rVV10's, and it had no search of its own for other sites or paths.", "search": "The learned potential PET-MAD-S v1.6.0 and then PET-OMAD-S v1.0.0, corrected to this case's 16 r²SCAN+rVV10 points, proposed the structures. From 6 unlike places it found 2 sites and traced 2 paths between sites. Exchange with the surface's atoms isn't covered. Every energy here is DFT's, but which sites a saddle joins, and the stability of each point in other directions, rest on that corrected potential. Two uncorrected potentials also relaxed starts on and between the surface's caps, and gave no new low site.", "left_out": "The energies have no zero-point or thermal part, and no spin–orbit coupling. The cell is neutral, and the surface has no defects but those named."}, "known_errors": ["Against 87 measured barriers on flat faces, mostly of metals, r²SCAN+rVV10's median error is 26% (0.08 eV), more often too high than too low, which misses our mark of 20%. Between cases that share an adatom or a substrate and differ by over 0.1 eV, it has the right order in 169 of 186 pairs, with a mean error of 47% of the mean difference. The measurements have errors too, and those of different laboratories sometimes differ severalfold. Only 9 of them aren't on metals (Ge(001), Si(001), TiO2(110), graphene), and there the median error is 31% (0.09 eV), or 26% in PBEsol.", "Against 26 measured adsorption energies of metal atoms, nearly all on metals, r²SCAN+rVV10's median error is 26% (0.53 eV; always guessing the measured median gives 15%), and it binds too strongly in 21. That misses our mark of 10%.", "A harder search from other starts, begun on another potential, was made for 19 random cases of this sort (4 slower ones, on the less symmetric faces above all, had not ended, and may do worse). It changed 1 of 18 barriers by over 0.03 eV (+0.12 eV), and 3 more had a value in only one of the searches. Rearranged structures are only met by chance, and it met one over 0.1 eV below the usual search's lowest in 4 of those cases. In one its lowest site was 0.1 eV (3%) lower.", "Thicker or wider slabs of this sort weren't tried with an adatom."], "meanings": "An adsorption energy is from the clean slab and the free atom, and is negative where the atom binds. A barrier for hopping is the highest saddle on the lowest route that was found from the adatom's lowest site to a copy of it, less that site's energy. A structure counts as rearranged, and not as a site, if an atom of the slab has left its place, or if the adatom lies over 2 Å below where it would touch the slab from above (by covalent radii). Hydrogen isn't counted in that height, and at a site the hydrogens may have turned, and one may have left its atom, by up to 4.2 Å.", "doubts": ["Some of these results are doubtful; see the notes after them."], "energies_eV": {"barrier for hopping, in the easiest direction": {"r²SCAN+rVV10": 0.497, "rev-vdW-DF2": 0.514, "RPBE": 0.577}, "adsorption energy": {"r²SCAN+rVV10": -4.985, "rev-vdW-DF2": -4.821, "RPBE": -4.119}, "adsorption energy in the rearranged structure": {"r²SCAN+rVV10": -5.101}}, "agreement_between_methods": ["The barrier for hopping spans 0.080 eV among these 3 methods, or 15% of their mean size.", "The adsorption energy spans 0.866 eV among these 3 methods, or 19% of their mean size.", "They agree on the sign of each energy that more than one of them gives."], "rates_per_second": {"about": "At 25, 100, 250 and 400 °C, for crossing one copy of that saddle from the site that its barrier counts from, by transition-state theory with no tunnelling or recrossing. Every method takes r²SCAN+rVV10's prefactors, which treat the adatom alone, on a held slab, as a quantum harmonic oscillator. The prefactors haven't been checked against measurements, and an error of 0.1 eV in a barrier changes a rate 49-fold at 25 °C and 5.6-fold at 400 °C.", "hopping, in the easiest direction": {"prefactor": "1.7e12, 1.7e12, 1.7e12, 1.7e12 (from vibrations of 2.1, 2.1 and 6.2 THz at the site, and 2.5 and 6.3 THz across the saddle)", "r²SCAN+rVV10": "6.9e3, 3.4e5, 2.8e7, 3.3e8", "rev-vdW-DF2": "3.6e3, 2.0e5, 1.9e7, 2.5e8", "RPBE": "3.1e2, 2.8e4, 4.8e6, 8.3e7", "fastest_over_slowest": "23, 12, 5.9, 4"}}, "routes_in_r²SCAN+rVV10": {"barrier for hopping, in the easiest direction": "Routes of this height span the whole plane. On the corrected potential one of them has 2 moves, of 1.6 and 1.6 Å, and advances by (1.4, 2.3) Å."}, "sites_and_saddles_in_r²SCAN+rVV10": {"lowest site": {"nearest_neighbours_A": "3 Ru at 2.67", "height_over_the_clean_slab's_outermost_atom_A": 1.15, "most_displaced_atom_of_the_slab": "H, by 1.97 Å, with its neighbours 3 Ru at 1.89, 3 Ru at 1.99 Å", "adatom's_Bader_charge_e": 1.52, "adatom's_Hirshfeld_moment_muB": 0.0, "change_in_the_work_function_eV": -1.81, "atoms_around_the_adatom_A": "Y 0.00 0.00 0.00; Ru 1.39 0.80 -2.13; Ru -1.39 0.80 -2.13; Ru 0.00 -1.61 -2.13; H 2.60 0.02 -1.06; H 1.32 2.24 -1.06; H -1.32 2.24 -1.06; H 1.28 -2.26 -1.06; H -2.60 0.02 -1.06; H -1.28 -2.26 -1.06; H 0.00 0.00 -3.12; Ru 2.71 -1.57 -2.15; Ru 0.00 3.13 -2.15; Ru -2.71 -1.57 -2.15"}, "saddle of the hop": {"energy_over_the_lowest_site_eV": 0.497, "nearest_neighbours_A": "1 H at 2.09, 2 H at 2.46, 2 Ru at 2.65, 1 H at 2.89, 1 H at 2.90, 1 Ru at 3.04", "height_over_the_clean_slab's_outermost_atom_A": 1.16, "most_displaced_atom_of_the_slab": "H, by 0.86 Å", "adatom's_Bader_charge_e": 1.58, "adatom's_Hirshfeld_moment_muB": 0.0, "change_in_the_work_function_eV": -1.92, "adatom's_rough_share_of_the_motion_along_the_path": 0.59, "atoms_around_the_adatom_A": "Y 0.00 0.00 0.00; H -0.01 -0.51 -2.02; H 1.29 1.81 -1.06; H -1.30 1.80 -1.06; Ru 1.47 0.32 -2.18; Ru -1.48 0.32 -2.18; H 2.64 -0.49 -1.07; H -2.65 -0.49 -1.07; Ru -0.01 -2.18 -2.12; H 1.31 -2.80 -1.07; H -1.32 -2.80 -1.07; Ru -0.01 2.63 -2.13; Ru 2.70 -2.07 -2.17; Ru -2.72 -2.07 -2.17"}, "other site 1": {"energy_over_the_lowest_site_eV": 0.088, "nearest_neighbours_A": "3 H at 2.13, 3 Ru at 2.76", "height_over_the_clean_slab's_outermost_atom_A": 1.27, "most_displaced_atom_of_the_slab": "H, by 0.13 Å", "adatom's_Bader_charge_e": 1.54, "adatom's_Hirshfeld_moment_muB": 0.0, "change_in_the_work_function_eV": -2.08, "atoms_around_the_adatom_A": "Y 0.00 0.00 0.00; H 0.00 -1.68 -1.30; H 1.45 0.84 -1.30; H -1.46 0.84 -1.30; Ru 1.39 -0.80 -2.24; Ru 0.00 1.61 -2.24; Ru -1.39 -0.80 -2.24; H 2.68 -1.54 -1.20; H 0.00 3.09 -1.20; H -2.68 -1.54 -1.20; Ru 0.00 -3.16 -2.31; Ru 2.73 1.58 -2.31; Ru -2.73 1.58 -2.31"}, "rearranged structure": {"energy_over_the_lowest_site_eV": -0.116, "nearest_neighbours_A": "2 H at 2.21, 1 H at 2.36, 1 Ru at 2.52, 1 H at 2.64, 2 Ru at 2.85", "height_over_the_clean_slab's_outermost_atom_A": 1.16, "most_displaced_atom_of_the_slab": "H, by 0.80 Å", "adatom's_Bader_charge_e": 1.57, "adatom's_Hirshfeld_moment_muB": 0.0, "change_in_the_work_function_eV": -1.84, "atoms_around_the_adatom_A": "Y 0.00 0.00 0.00; H 2.01 -0.19 -0.91; H -2.01 -0.19 -0.91; H 0.00 -2.10 -1.07; Ru 0.00 1.04 -2.30; H 0.00 2.40 -1.10; Ru -1.37 -1.35 -2.09; Ru 1.37 -1.35 -2.09; Ru -2.69 0.98 -2.14; Ru 2.69 0.98 -2.14; H -2.68 -2.21 -1.14; H 2.68 -2.21 -1.14; H -2.70 2.49 -1.11; H 2.70 2.50 -1.11; Ru -1.36 3.31 -2.19; Ru 1.36 3.31 -2.19"}}, "clean_surface": {"work_function_eV": {"r²SCAN+rVV10": 5.06, "rev-vdW-DF2": 5.17, "RPBE": 4.83}, "top_layer's_d_band_centre_from_the_Fermi_level_eV": {"r²SCAN+rVV10": {"Ru": -1.83}}}, "free_atom": {"moment_muB": {"r²SCAN+rVV10": 1.0, "rev-vdW-DF2": 1.0, "RPBE": 1.0}}, "notes_on_the_results": {"doubts": ["The search met a structure in which the atom has gone beneath the surface, or displaced or reacted with its atoms, and which is 0.12 eV lower in r²SCAN+rVV10. So any barriers are those of a metastable adatom, and the barrier to that structure, which wasn't calculated, may be lower."]}, "run_times": ["r²SCAN+rVV10 relaxation of a clean slab (80 atoms): 441 s on 16 vCPUs (AMD EPYC).", "search for sites and paths on the learned potential PET-MAD-S v1.6.0 (81 atoms): 114 s on 8 vCPUs (Intel Xeon).", "r²SCAN+rVV10 single points that steer the search in the DFT code, 4 runs (81 atoms): 10 to 29 s each on one H100.", "search for sites and paths on the learned potential PET-OMAD-S v1.0.0, corrected to the DFT points so far, 3 runs (81 atoms): 74 to 177 s each on 8 vCPUs (AMD EPYC, Intel Xeon).", "r²SCAN+rVV10 points that settle a minimum, and its search for lower states, in the DFT code, 3 runs (81 atoms): 47 to 50 s each on one H100.", "r²SCAN+rVV10 points that settle a saddle, and its search for lower states, in the DFT code (81 atoms): 73 s on one H100.", "search for sites between the caps, on the learned potential PET-MAD-S v1.6.0 (81 atoms): 91 s on 16 vCPUs (AMD EPYC).", "search for sites between the caps, on the learned potential PET-OMat-S v1.0.0 (81 atoms): 45 s on 16 vCPUs (AMD EPYC).", "r²SCAN+rVV10 single point of a clean slab, with the search for lower states, in the DFT code (80 atoms): 426 s on 16 vCPUs (AMD EPYC).", "r²SCAN+rVV10 states of a free atom in the DFT code (1 atoms): 197 s on 8 vCPUs (Intel Xeon).", "r²SCAN+rVV10 single points for the adatom's vibrations in the DFT code, 2 runs (81 atoms): 24 to 25 s each on one H100.", "rev-vdW-DF2 relaxation of a clean slab, 2 runs (80 atoms): 35 to 281 s each on 16 vCPUs (AMD EPYC).", "rev-vdW-DF2 single point of a clean slab, with the search for lower states, in the DFT code (80 atoms): 289 s on 16 vCPUs (AMD EPYC).", "rev-vdW-DF2 states of a free atom in the DFT code (1 atoms): 54 s on 8 vCPUs (AMD EPYC 9755).", "rev-vdW-DF2 points that settle a minimum, and its search for lower states, in the DFT code, 2 runs (81 atoms): 31 to 47 s each on one H100.", "rev-vdW-DF2 points that settle a saddle, and its search for lower states, in the DFT code (81 atoms): 45 s on one H100.", "RPBE relaxation of a clean slab, 2 runs (80 atoms): 30 to 266 s each on 16 vCPUs (AMD EPYC).", "RPBE single point of a clean slab, with the search for lower states, in the DFT code (80 atoms): 233 s on 16 vCPUs (AMD EPYC).", "RPBE states of a free atom in the DFT code (1 atoms): 54 s on 8 vCPUs (Intel Xeon).", "RPBE points that settle a minimum, and its search for lower states, in the DFT code, 2 runs (81 atoms): 30 to 34 s each on one H100.", "RPBE points that settle a saddle, and its search for lower states, in the DFT code (81 atoms): 44 s on one H100."]}